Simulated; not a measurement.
{"formula": "Zn2InCr3S8", "space_group": "R-3m", "property": "altermagnetism and spin splitting", "method": {"name": "r²SCAN", "program": "dft", "known_error": "Its classing of a given order agreed with a second analysis for all 137 antiferromagnets in our tests, so it is as sure as the calculated order and structure."}, "notes": ["The remaining notes are on the crystal's structure and ground state.", "r²SCAN can choose the wrong magnetic order, or give one to a crystal that really has none."], "caution": "The crystal's structure or ground state is in some doubt; see the notes after the results.", "structure": {"cell": {"a": 7.165, "c": 17.744}, "sites": [["Zn", "6c", 0, 0, 0.3758], ["In", "3a", 0, 0, 0], ["Cr", "9d", 0.5, 0, 0.5], ["S", "6c", 0, 0, 0.2409], ["S", "18h", 0.1593, 0.8407, 0.0922]], "relaxed_in": "r²SCAN", "starting_structure": "a calculated one, made by putting other elements into a structure from the Materials Project or the Crystallography Open Database and relaxing it with the learned potential PET-OMat"}, "values": {"is_altermagnet": false, "largest_spin_moment_within_a_sphere_μB": 2.77}, "ground_state": {"method": "r²SCAN", "program": "dft", "energy_above_hull_meV_per_atom": 22, "magnetic_order": "antiferromagnetic"}, "notes_on_the_results": {"notes": ["In the calculated order, spins are parallel out to 6.21 Å, and opposed in all of the Cr–Cr pairs at 6.27 Å and in none at 7.17 Å. The real crystal's pattern can be another.", "It isn't an altermagnet, since a translation takes one spin's atoms to the other's, which makes the two spins' bands the same at every k-point. None of the orders that were searched is one.", "The remaining notes are on the crystal's structure and ground state.", "Without a U, the gap in r²SCAN of a compound with moments on an open d shell can be several times too narrow."]}}